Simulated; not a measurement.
{"formula": "Li2BeH4", "space_group": "P2_1/c", "property": "band gap under pressure", "method": {"name": "r²SCAN, from cells of slightly less and more volume with the shape and atoms relaxed, at 0 K", "program": "dft", "known_error": "In our tests of r²SCAN on nine mostly stiff crystals without moments, the gap's dE/d ln V was on average 1.0 eV from the measured one and its dE/dP 7 meV per GPa, though a soft crystal's error per GPa can be many times that."}, "notes": ["The remaining notes are on the crystal's structure and ground state.", "The gap in r²SCAN is typically 20 to 30% too narrow, by our tests."], "caution": "Some of these results are doubtful; see the notes after them.", "values": {"gap_slope_with_pressure_meV_per_GPa": null, "gap_slope_with_log_volume_eV": null, "least_direct_gap_slope_with_log_volume_eV": null, "hydrostatic_bulk_modulus_GPa": 28.4}, "structure": {"cell": {"a": 6.959, "b": 8.258, "c": 8.187, "beta": 92.92}, "sites": [["Li", "4e", 0.0807, 0.073, 0.2943], ["Li", "4e", 0.1822, 0.0749, 0.9414], ["Li", "4e", 0.3422, 0.0902, 0.5906], ["Li", "4e", 0.379, 0.7151, 0.5888], ["Be", "4e", 0.0158, 0.7068, 0.9349], ["Be", "4e", 0.4663, 0.0696, 0.2001], ["H", "4e", 0.0395, 0.1302, 0.7165], ["H", "4e", 0.0517, 0.6248, 0.4093], ["H", "4e", 0.1509, 0.2032, 0.4703], ["H", "4e", 0.1678, 0.6277, 0.027], ["H", "4e", 0.2824, 0.4954, 0.6504], ["H", "4e", 0.4014, 0.0585, 0.8259], ["H", "4e", 0.4733, 0.0921, 0.374], ["H", "4e", 0.4868, 0.717, 0.3781]], "relaxed_in": "r²SCAN", "starting_structure": "a measured one, of the deuterated compound, from the Crystallography Open Database"}, "ground_state": {"method": "r²SCAN", "program": "dft", "energy_above_hull_meV_per_atom": 0, "band_gap_eV": 5.07, "magnetic_order": "none"}, "notes_on_the_results": {"notes": ["With 2% less and more volume (steps of 0.02 in ln V), and the shape and atoms relaxed, the pressure changes by +0.60 and −0.54 GPa, which is a bulk modulus of 28.4 GPa. Each 1% of volume changes a by 0.38%, b by 0.19% and c by 0.44%, and the angles too.", "The r²SCAN gap changes by −26 meV when squeezed and by +17 meV when stretched. Those make no single slope. The squeezed side alone gives a dE/d ln V of 1.28 eV and the stretched side 0.86, and neither counts as a result.", "The least direct gap changes by −26 meV when squeezed and by +17 meV when stretched. Those make no single slope. The squeezed side alone gives a dE/d ln V of 1.28 eV and the stretched side 0.86, and neither counts as a result.", "The remaining notes are on the crystal's structure and ground state.", "Learned potentials relaxed some other structures of this formula and put them higher, and DFT didn't calculate them, so one may still be lower."]}, "run_times": {"this_property": ["r²SCAN relaxation in a fixed cell, 9 runs (56 atoms, 90 k-points): from 20 s (3 steps) to 38 s (4 steps) on 16 vCPUs (AMD EPYC), summing to 3.8 min.", "r²SCAN single point with band energies, 3 runs (56 atoms, 24 k-points, bands at 36 k-points): 8 to 19 s each on 16 vCPUs (AMD EPYC), summing to 36 s.", "Together these used 70 vCPU-minutes."]}}